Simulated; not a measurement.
{"formula": "Na2CoCl6", "space_group": "P2_1/c", "property": "Bader charges", "method": {"name": "r²SCAN+U (U = 2.3 eV on Co), with Bader's analysis of the density", "program": "our DFT code", "known_error": "In our tests on over 100 crystals, our DFT code's and VASP's mean charges of an element differed by 0.01 e in the median, and by about 0.3 e at most, in perchlorates, where our DFT code's match a calculation with all the electrons."}, "notes": ["A Bader charge is not an oxidation state: in a salt it's usually smaller, and in an alloy it also counts how the atoms share the space.", "Our own script averages the atoms' charges, and gives any maximum of the density on a bond between two like atoms of a non-metal or metalloid to those atoms.", "The remaining notes are on the crystal's structure and ground state.", "In our tests on five chlorides and bromides, the gap in r²SCAN with a U was up to 1.5 eV too narrow.", "r²SCAN+U can choose the wrong magnetic order, or give one to a crystal that really has none."], "caution": "The crystal's structure or ground state is in some doubt; see the notes after the results.", "structure": {"cell": {"a": 6.418, "b": 6.775, "c": 11.143, "beta": 124.17}, "sites": [["Na", "4e", 0.2834, 0.0892, 0.7573], ["Co", "2a", 0, 0, 0], ["Cl", "4e", 0.1374, 0.0144, 0.236], ["Cl", "4e", 0.2189, 0.7172, 0.0447], ["Cl", "4e", 0.338, 0.182, 0.052]], "relaxed_in": "r²SCAN+U (U = 2.3 eV on Co)", "starting_structure": "a calculated one from the Alexandria database"}, "values": {"mean_charges_e": {"Na": 0.9, "Co": 1.3, "Cl": -0.52}, "mean_basin_volumes_Å3": {"Na": 9.6, "Co": 8.5, "Cl": 28.8}}, "ground_state": {"method": "r²SCAN+U", "program": "our DFT code", "energy_above_hull_meV_per_atom": 101, "magnetic_order": "ferromagnetic", "kind_of_order_is_decided_in_this_method": false}, "notes_on_the_results": {"notes": ["The remaining notes are on the crystal's structure and ground state.", "The magnetic order is undecided, since the lowest states are too close to rank with confidence.", "The gap depends on the order: in r²SCAN+U and on the same k-points, another state, with opposed spins and no net moment, has a gap that is 0.15 eV wider."]}, "run_times": {"this_property": ["Our DFT code, r²SCAN+U single point with Bader charges (18 atoms, 96 k-points, spin-polarised): 74 s on 16 vCPUs (Intel Xeon)."]}}